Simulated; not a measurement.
{"formula": "AcGaNpO6", "space_group": "P312", "property": "magnetic ground state among collinear orders", "method": {"name": "r²SCAN", "program": "dft", "known_error": "On compounds of Ce, Yb and the actinides in our tests, it told rightly whether a magnet has a net moment or is an antiferromagnet in 29 of 41, and gave moments to 30 of 43 that have no magnetic order."}, "notes": ["The moments are spins alone, and a site's is that within a sphere whose radius is about 0.4 of its atom's shortest bond.", "The values with spin–orbit coupling rest on a further run, with no atom moved and the spins started along c. All the others leave it out. A small change in an actinide's spin doesn't show that the coupling matters little.", "A partly filled 5f shell has several states in r²SCAN, and a calculation can end in one that is up to 0.1 eV per atom above the lowest, with another gap and another ranking of the magnetic orders.", "The moments on neptunium are the spins alone, without the orbital moment, which opposes the spin and is usually as large or larger. The real moments on neptunium, and their order, may be quite different, or they may vanish.", "r²SCAN puts the filled 5f levels of neptunium too high and the empty ones too low, so the real gap may be much wider than r²SCAN's, as it was by 1.5 to 2 eV in our tests of three dioxides.", "With spin–orbit coupling a gap in r²SCAN is usually too narrow, so it needn't be nearer the real one than the gap without."], "caution": "Some of these results are doubtful; see the notes after them.", "structure": {"cell": {"a": 5.332, "c": 5.468}, "sites": [["Ga", "1a", 0, 0, 0], ["Ac", "1d", "1/3", "2/3", 0.5], ["Np", "1e", "2/3", "1/3", 0], ["O", "6l", 0.3244, 0.03, 0.2068]], "relaxed_in": "r²SCAN", "starting_structure": "a calculated one from the Alexandria database"}, "values": {"magnetic_order": "ferromagnetic", "kind_of_order_is_decided_in_this_method": false, "net_moment_μB_per_formula_unit": 1.0, "magnetisation_T": 0.087, "site_moments_μB": {"Np": 1.03, "O": -0.04}, "with_spin_orbit": {"sizes_of_spin_moments_μB": {"Np": 0.95}, "net_spin_moment_μB_per_formula_unit": 0.95}, "without_it_on_the_same_k_points": {"sizes_of_spin_moments_μB": {"Np": 1.03}, "net_spin_moment_μB_per_formula_unit": 1.0}, "list_of_orders": [{"order": "spins opposed in none of the Np–Np pairs at 5.33 Å and all at 5.47 Å", "energy_meV_per_magnetic_atom": -0.1}, {"order": "spins opposed in 2/3 of the Np–Np pairs at 5.33 Å and all at 5.47 Å", "energy_meV_per_magnetic_atom": 0.0}, {"order": "parallel spins", "energy_meV_per_magnetic_atom": 0}, {"order": "spins opposed in 2/3 of the Np–Np pairs at 5.33 Å and none at 5.47 Å", "energy_meV_per_magnetic_atom": 0.1}]}, "ground_state": {"method": "r²SCAN", "program": "dft", "energy_above_hull_meV_per_atom": 4}, "notes_on_the_results": {"notes": ["By their coarse meshes of k-points, the list's energies can be several meV off.", "The lowest orders that were compared lie within 1 meV per magnetic atom of each other, so in this method the crystal would order only below about 10 K, if at all, unless other pairs of spins couple more strongly.", "The magnetic order is undecided, since the lowest states are too close to rank with confidence. One of them has opposed spins and no net moment, and the values are for another.", "No state is clearly lower than this one, of those found from five collinear starts. The list's distances and energies, per Np, are from rougher runs with fewer k-points, on the structure relaxed from parallel spins. With the full k-points, and relaxed only where that promised a gain, the best other state lies 0.1 meV per Np lower. That is so slight that parallel spins are shown by convention. The gap depends on the order: in r²SCAN and on the same k-points, another state, with opposed spins and no net moment, has a gap that is 0.05 eV wider. The list leaves out the state without moments, which lies at +643."]}}